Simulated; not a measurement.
{"material": "monolayer GeSe on PtTe", "family": "contacts to monolayer semiconductors", "design": {"channel": "GeSe", "contact": "PtTe", "face": null}, "system": "monolayer GeSe on PtTe", "channel": "GeSe", "contact": "PtTe", "contact_structure": "rhombohedral", "contact_face": "(0001)", "method": "One unstrained sheet on a slab of the contact, relaxed in r²SCAN+rVV10 by our DFT code, with 0.1 eV of Gaussian smearing, from a structure that the learned potential PET-MAD had chosen and relaxed. The free sheet's HSE06 band edges, with spin–orbit shifts from r²SCAN in VASP, are placed by the electrostatic potential at the sheet's innermost atoms. The values are the cells' weighted mean.", "check_against_measurements": {"summary": "Against published spectra of 18 monolayers on clean conductors (such as those of Bruix et al.), hole barriers were 0.20 eV off (root mean square, and 0.64 at worst), and the change from one channel to another 0.13 eV off, while three monolayer transistors' electron barriers (Xing et al. and Liu et al.) were 0.16 to 0.63 eV under the calculated ones. The change from one contact to another is much less sure: in those spectra it was 0.23 eV off, no better than predicting no change (0.20), and in devices, mostly of thicker flakes that were calculated as one sheet, it was 0.34 eV off against 0.42, a gain that rests on one laboratory's series, with only 5 of 14 large calculated changes measured at half their size or more. One more measured contact gave no result, as its relaxation didn't settle. A later comparison, with one spectrum each of MoSSe, WSSe, PtTe₂, phosphorene, arsenene and PbI₂ (such as that of Sakano et al.), was worse: their hole barriers were 0.38 eV off (0.73 for phosphorene), and a change of channel 0.41 eV, against 0.73 for predicting none. Beyond those, only the dichalcogenides of Mo and W, PtSe₂, InSe and GaSe were compared. The other properties, the metallic compounds and most of the other contacts weren't.", "properties": {"electron barrier": {"bar": "missed, with an error of 0.23 eV in a change of contact in spectra, against 0.20 for predicting no change, though it met the bar in devices and, over all the spectra, for a change of channel", "least_change_taken_as_resolved": "0.45 eV"}, "hole barrier": {"bar": "missed, with an error of 0.23 eV in a change of contact in spectra, against 0.20 for predicting no change, though it met the bar in devices and, over all the spectra, for a change of channel", "least_change_taken_as_resolved": "0.45 eV"}}, "failed": {"a barrier's change between two contacts, against spectra": "an error in a change of 0.23 eV, against a bar of 0.40 and 0.20 for predicting no change, though it beat that against devices"}}, "limits": "This is an ideal, clean and static contact to an undoped sheet, unlike a metal that is evaporated straight onto one. The free sheet's edges are moved rigidly, which leaves out the contact's screening of the gap and the mixing of their states. Barriers read from transistors can be far lower. Only pure Fe, Co and Ni have spin, and no charge density wave is looked for, though a contact's free top layer can relax into one. The sheet can shift one thin slab's work function by up to about 0.3 eV.", "definitions": "The electron barrier is the sheet's conduction edge less the Fermi level, and the hole barrier the Fermi level less its valence edge. The spacing is between the two facing planes of atoms. The work of separation parts the two without letting either relax.", "free_sheet": {"structure": "puckered", "lattice_A": [3.768, 4.628], "ionisation_energy_eV": 5.114, "electron_affinity_eV": 3.244}, "values": {"electron_barrier_eV": 1.424, "hole_barrier_eV": 0.446, "work_function_of_slab_underside_eV": 4.775, "vacuum_level_change_on_adding_sheet_eV": -0.026, "rigid_work_of_separation_J_per_m2": 0.379, "spacing_between_outer_planes_A": 3.314}, "cells": [{"contact_thickness": "2 layers", "contact_strains": [0.0268, -0.0003], "area_A2": 209.27, "weight": 0.588, "values": {"electron_barrier_eV": 1.439, "hole_barrier_eV": 0.432, "work_function_of_slab_underside_eV": 4.81, "vacuum_level_change_on_adding_sheet_eV": -0.043, "rigid_work_of_separation_J_per_m2": 0.383, "spacing_between_outer_planes_A": 3.287}, "largest_force_eV_per_A": 0.005, "structure_from_learned_potential": {"cell_A": [[7.537, 9.256, 0.0], [-15.073, 9.256, 0.0], [0.0, 0.0, 30.658]], "symbols": ["Ge", "Ge", "Se", "Se", "Ge", "Ge", "Se", "Se", "Ge", "Ge", "Se", "Se", "Ge", "Ge", "Se", "Se", "Ge", "Ge", "Se", "Se", "Ge", "Ge", "Se", "Se", "Ge", "Ge", "Se", "Se", "Ge", "Ge", "Se", "Se", "Ge", "Ge", "Se", "Se", "Ge", "Ge", "Se", "Se", "Ge", "Ge", "Se", "Se", "Ge", "Ge", "Se", "Se", "Te", "Te", "Te", "Te", "Te", "Te", "Te", "Te", "Te", "Te", "Te", "Te", "Te", "Te", "Te", "Pt", "Pt", "Pt", "Pt", "Pt", "Pt", "Pt", "Pt", "Pt", "Pt", "Pt", "Pt", "Pt", "Pt", "Pt", "Pt", "Pt", "Pt", "Pt", "Pt", "Pt", "Pt", "Pt", "Pt", "Pt", "Pt", "Pt", "Pt", "Pt", "Pt", "Te", "Te", "Te", "Te", "Te", "Te", "Te", "Te", "Te", "Te", "Te", "Te", "Te", "Te", "Te", "Te", "Te", "Te", "Te", "Te", "Te", "Te", "Te", "Te", "Te", "Te", "Te", "Te", "Te", "Te", "Pt", "Pt", "Pt", "Pt", "Pt", "Pt", "Pt", "Pt", "Pt", "Pt", "Pt", "Pt", "Pt", "Pt", "Pt", "Pt", "Pt", "Pt", "Pt", "Pt", "Pt", "Pt", "Pt", "Pt", "Pt", "Pt", "Pt", "Pt", "Pt", "Pt", "Te", "Te", "Te", "Te", "Te", "Te", "Te", "Te", "Te", "Te", "Te", "Te", "Te", "Te", "Te"], "positions_A": [[-12.928, 22.365, 21.039], [-11.022, 24.558, 23.658], [-12.929, 22.851, 23.542], [-11.024, 25.023, 21.154], [-9.209, 17.581, 20.795], [-7.264, 19.97, 23.402], [-9.15, 18.249, 23.235], [-7.275, 20.606, 20.947], [-9.143, 22.374, 20.994], [-7.242, 24.522, 23.65], [-9.137, 22.813, 23.531], [-7.281, 25.033, 21.158], [-9.156, 26.766, 20.908], [-7.248, 29.176, 23.549], [-9.128, 27.438, 23.354], [-7.228, 29.824, 21.101], [-5.398, 17.586, 20.777], [-3.494, 19.937, 23.409], [-5.391, 18.231, 23.224], [-3.492, 20.524, 20.941], [-5.354, 22.305, 20.895], [-3.49, 24.525, 23.553], [-5.359, 22.792, 23.424], [-3.542, 25.089, 21.072], [-5.432, 26.791, 20.863], [-3.49, 29.222, 23.466], [-5.363, 27.476, 23.303], [-3.498, 29.899, 21.021], [-1.603, 12.996, 20.961], [0.245, 15.332, 23.575], [-1.64, 13.598, 23.414], [0.283, 15.794, 21.074], [-1.594, 17.548, 20.814], [0.277, 19.9, 23.476], [-1.619, 18.192, 23.264], [0.302, 20.462, 21.006], [-1.572, 22.219, 20.813], [0.247, 24.556, 23.456], [-1.606, 22.81, 23.302], [0.223, 25.133, 20.978], [2.176, 17.52, 20.883], [4.052, 19.889, 23.554], [2.161, 18.167, 23.333], [4.087, 20.474, 21.093], [2.195, 22.182, 20.835], [3.996, 24.582, 23.472], [2.137, 22.837, 23.283], [4.024, 25.104, 20.986], [0.017, 0.067, 17.665], [2.508, 3.187, 17.631], [-1.505, 3.782, 17.662], [-5.524, 4.393, 17.676], [5.045, 6.276, 17.611], [1.012, 6.904, 17.621], [-3.018, 7.516, 17.636], [-7.038, 8.127, 17.65], [-11.046, 8.729, 17.656], [3.519, 9.936, 17.656], [-0.528, 10.581, 17.634], [-4.552, 11.222, 17.62], [-8.559, 11.839, 17.613], [-2.01, 14.289, 17.658], [-6.016, 14.909, 17.631], [-7.854, 16.316, 16.413], [-12.889, 10.135, 16.445], [-1.834, 1.481, 16.465], [1.674, 11.36, 16.462], [-10.396, 13.24, 16.413], [0.662, 4.595, 16.445], [-3.348, 5.201, 16.468], [-7.36, 5.819, 16.466], [-3.841, 15.7, 16.433], [3.188, 7.673, 16.411], [-0.846, 8.298, 16.42], [-4.867, 8.919, 16.43], [-8.877, 9.528, 16.43], [-2.359, 12.006, 16.439], [-6.38, 12.63, 16.412], [0.335, 2.298, 14.988], [2.826, 5.388, 14.95], [-1.186, 6.0, 14.974], [-5.185, 6.614, 14.99], [5.368, 8.477, 14.959], [1.335, 9.094, 14.962], [-2.69, 9.717, 14.963], [-6.706, 10.33, 14.958], [-10.722, 10.94, 14.964], [-3.679, 2.909, 15.002], [-0.162, 12.791, 14.991], [-4.193, 13.421, 14.96], [-8.222, 14.038, 14.942], [-9.19, 7.233, 14.981], [-5.675, 17.116, 14.962], [0.013, 0.014, 13.753], [2.506, 3.09, 13.747], [-1.509, 3.705, 13.767], [-5.516, 4.322, 13.777], [5.007, 6.19, 13.732], [0.986, 6.803, 13.74], [-3.018, 7.418, 13.752], [-7.016, 8.027, 13.755], [-11.028, 8.644, 13.751], [3.519, 9.889, 13.756], [-0.505, 10.509, 13.751], [-4.525, 11.127, 13.74], [-8.545, 11.737, 13.736], [-1.998, 14.2, 13.762], [-6.032, 14.828, 13.739], [-7.872, 16.249, 10.903], [-12.896, 10.078, 10.903], [-1.842, 1.44, 10.903], [1.675, 11.313, 10.903], [-10.384, 13.164, 10.903], [0.67, 4.525, 10.903], [-3.35, 5.142, 10.903], [-7.369, 5.759, 10.903], [-3.852, 15.632, 10.903], [3.182, 7.61, 10.903], [-0.837, 8.227, 10.903], [-4.857, 8.844, 10.903], [-8.876, 9.461, 10.903], [-2.345, 11.93, 10.903], [-6.364, 12.547, 10.903], [-8.206, 13.986, 9.677], [-5.694, 17.072, 9.677], [5.359, 8.433, 9.677], [1.34, 9.05, 9.677], [-10.719, 10.901, 9.677], [0.335, 2.262, 9.677], [-3.685, 2.88, 9.677], [-0.168, 12.752, 9.677], [-4.187, 13.369, 9.677], [2.847, 5.348, 9.677], [-1.172, 5.965, 9.677], [-5.192, 6.582, 9.677], [-9.211, 7.199, 9.677], [-2.68, 9.667, 9.677], [-6.699, 10.284, 9.677], [0.0, 0.0, 8.198], [2.512, 3.085, 8.198], [-1.507, 3.702, 8.198], [-5.527, 4.319, 8.198], [5.024, 6.17, 8.198], [1.005, 6.788, 8.198], [-3.015, 7.405, 8.198], [-7.034, 8.022, 8.198], [-11.054, 8.639, 8.198], [3.517, 9.873, 8.198], [-0.502, 10.49, 8.198], [-4.522, 11.107, 8.198], [-8.542, 11.724, 8.198], [-2.01, 14.192, 8.198], [-6.029, 14.809, 8.198], [-7.872, 16.249, 7.0], [-12.896, 10.078, 7.0], [-1.842, 1.44, 7.0], [1.675, 11.313, 7.0], [-10.384, 13.164, 7.0], [0.67, 4.525, 7.0], [-3.35, 5.142, 7.0], [-7.369, 5.759, 7.0], [-3.852, 15.632, 7.0], [3.182, 7.61, 7.0], [-0.837, 8.227, 7.0], [-4.857, 8.844, 7.0], [-8.876, 9.461, 7.0], [-2.345, 11.93, 7.0], [-6.364, 12.547, 7.0]]}, "structure_after_dft": {"cell_A": [[7.537, 9.256, 0.0], [-15.073, 9.256, 0.0], [0.0, 0.0, 30.658]], "symbols": ["Ge", "Ge", "Se", "Se", "Ge", "Ge", "Se", "Se", "Ge", "Ge", "Se", "Se", "Ge", "Ge", "Se", "Se", "Ge", "Ge", "Se", "Se", "Ge", "Ge", "Se", "Se", "Ge", "Ge", "Se", "Se", "Ge", "Ge", "Se", "Se", "Ge", "Ge", "Se", "Se", "Ge", "Ge", "Se", "Se", "Ge", "Ge", "Se", "Se", "Ge", "Ge", "Se", "Se", "Te", "Te", "Te", "Te", "Te", "Te", "Te", "Te", "Te", "Te", "Te", "Te", "Te", "Te", "Te", "Pt", "Pt", "Pt", "Pt", "Pt", "Pt", "Pt", "Pt", "Pt", "Pt", "Pt", "Pt", "Pt", "Pt", "Pt", "Pt", "Pt", "Pt", "Pt", "Pt", "Pt", "Pt", "Pt", "Pt", "Pt", "Pt", "Pt", "Pt", "Pt", "Pt", "Te", "Te", "Te", "Te", "Te", "Te", "Te", "Te", "Te", "Te", "Te", "Te", "Te", "Te", "Te", "Te", "Te", "Te", "Te", "Te", "Te", "Te", "Te", "Te", "Te", "Te", "Te", "Te", "Te", "Te", "Pt", "Pt", "Pt", "Pt", "Pt", "Pt", "Pt", "Pt", "Pt", "Pt", "Pt", "Pt", "Pt", "Pt", "Pt", "Pt", "Pt", "Pt", "Pt", "Pt", "Pt", "Pt", "Pt", "Pt", "Pt", "Pt", "Pt", "Pt", "Pt", "Pt", "Te", "Te", "Te", "Te", "Te", "Te", "Te", "Te", "Te", "Te", "Te", "Te", "Te", "Te", "Te"], "positions_A": [[-12.938, 22.35, 21.01], [-11.002, 24.553, 23.601], [-12.924, 22.864, 23.514], [-11.021, 25.047, 21.106], [-9.205, 17.597, 20.699], [-7.247, 19.996, 23.261], [-9.129, 18.27, 23.144], [-7.267, 20.622, 20.805], [-9.15, 22.384, 20.922], [-7.214, 24.505, 23.578], [-9.119, 22.81, 23.476], [-7.28, 25.067, 21.101], [-9.155, 26.799, 20.888], [-7.238, 29.167, 23.538], [-9.123, 27.434, 23.355], [-7.22, 29.801, 21.093], [-5.386, 17.583, 20.657], [-3.485, 19.966, 23.258], [-5.38, 18.261, 23.101], [-3.467, 20.524, 20.782], [-5.336, 22.314, 20.768], [-3.472, 24.507, 23.462], [-5.339, 22.78, 23.324], [-3.543, 25.124, 20.996], [-5.434, 26.827, 20.816], [-3.472, 29.228, 23.396], [-5.343, 27.481, 23.275], [-3.495, 29.897, 20.954], [-1.59, 12.967, 20.905], [0.249, 15.338, 23.508], [-1.645, 13.615, 23.354], [0.294, 15.807, 21.011], [-1.579, 17.552, 20.727], [0.278, 19.918, 23.371], [-1.621, 18.213, 23.178], [0.33, 20.443, 20.888], [-1.534, 22.211, 20.675], [0.252, 24.547, 23.359], [-1.594, 22.801, 23.182], [0.229, 25.15, 20.892], [2.184, 17.536, 20.842], [4.053, 19.888, 23.514], [2.155, 18.174, 23.302], [4.109, 20.446, 21.047], [2.232, 22.153, 20.723], [3.991, 24.586, 23.383], [2.138, 22.838, 23.174], [4.04, 25.109, 20.902], [0.018, 0.063, 17.614], [2.508, 3.178, 17.566], [-1.506, 3.782, 17.608], [-5.533, 4.407, 17.63], [5.057, 6.258, 17.566], [1.028, 6.888, 17.582], [-3.015, 7.519, 17.602], [-7.044, 8.14, 17.6], [-11.051, 8.738, 17.597], [3.524, 9.922, 17.627], [-0.525, 10.568, 17.615], [-4.555, 11.215, 17.584], [-8.561, 11.83, 17.553], [-2.02, 14.298, 17.619], [-6.018, 14.901, 17.586], [-7.85, 16.306, 16.367], [-12.895, 10.129, 16.39], [-1.836, 1.476, 16.434], [1.678, 11.355, 16.454], [-10.395, 13.231, 16.357], [0.662, 4.589, 16.396], [-3.351, 5.204, 16.433], [-7.37, 5.822, 16.428], [-3.847, 15.697, 16.388], [3.2, 7.659, 16.379], [-0.835, 8.283, 16.399], [-4.863, 8.91, 16.395], [-8.881, 9.525, 16.375], [-2.351, 11.998, 16.421], [-6.376, 12.62, 16.365], [0.329, 2.297, 14.954], [2.828, 5.387, 14.918], [-1.185, 6.0, 14.951], [-5.186, 6.612, 14.967], [5.371, 8.474, 14.938], [1.348, 9.091, 14.959], [-2.67, 9.711, 14.957], [-6.691, 10.323, 14.928], [-10.719, 10.938, 14.921], [-3.681, 2.907, 14.989], [-0.154, 12.782, 14.984], [-4.18, 13.41, 14.941], [-8.216, 14.031, 14.909], [-9.193, 7.227, 14.948], [-5.676, 17.11, 14.926], [0.012, 0.014, 13.722], [2.5, 3.088, 13.718], [-1.518, 3.706, 13.744], [-5.515, 4.318, 13.756], [5.008, 6.191, 13.707], [0.984, 6.81, 13.724], [-3.018, 7.42, 13.738], [-7.015, 8.023, 13.728], [-11.028, 8.64, 13.716], [3.523, 9.891, 13.736], [-0.489, 10.506, 13.738], [-4.505, 11.119, 13.722], [-8.536, 11.73, 13.708], [-1.986, 14.188, 13.74], [-6.022, 14.818, 13.713], [-7.872, 16.249, 10.984], [-12.896, 10.078, 10.984], [-1.842, 1.44, 10.984], [1.675, 11.313, 10.984], [-10.384, 13.164, 10.984], [0.67, 4.525, 10.984], [-3.35, 5.142, 10.984], [-7.369, 5.759, 10.984], [-3.852, 15.632, 10.984], [3.182, 7.61, 10.984], [-0.837, 8.227, 10.984], [-4.857, 8.844, 10.984], [-8.876, 9.461, 10.984], [-2.345, 11.93, 10.984], [-6.364, 12.547, 10.984], [-8.206, 13.986, 9.764], [-5.694, 17.072, 9.764], [5.359, 8.433, 9.764], [1.34, 9.05, 9.764], [-10.719, 10.901, 9.764], [0.335, 2.262, 9.764], [-3.685, 2.88, 9.764], [-0.168, 12.752, 9.764], [-4.187, 13.369, 9.764], [2.847, 5.348, 9.764], [-1.172, 5.965, 9.764], [-5.192, 6.582, 9.764], [-9.211, 7.199, 9.764], [-2.68, 9.667, 9.764], [-6.699, 10.284, 9.764], [0.0, 0.0, 8.313], [2.512, 3.085, 8.313], [-1.507, 3.702, 8.313], [-5.527, 4.319, 8.313], [5.024, 6.17, 8.313], [1.005, 6.788, 8.313], [-3.015, 7.405, 8.313], [-7.034, 8.022, 8.313], [-11.054, 8.639, 8.313], [3.517, 9.873, 8.313], [-0.502, 10.49, 8.313], [-4.522, 11.107, 8.313], [-8.542, 11.724, 8.313], [-2.01, 14.192, 8.313], [-6.029, 14.809, 8.313], [-7.872, 16.249, 7.106], [-12.896, 10.078, 7.106], [-1.842, 1.44, 7.106], [1.675, 11.313, 7.106], [-10.384, 13.164, 7.106], [0.67, 4.525, 7.106], [-3.35, 5.142, 7.106], [-7.369, 5.759, 7.106], [-3.852, 15.632, 7.106], [3.182, 7.61, 7.106], [-0.837, 8.227, 7.106], [-4.857, 8.844, 7.106], [-8.876, 9.461, 7.106], [-2.345, 11.93, 7.106], [-6.364, 12.547, 7.106]]}}, {"contact_thickness": "2 layers", "contact_strains": [-0.0041, -0.0337], "area_A2": 209.27, "weight": 0.412, "values": {"electron_barrier_eV": 1.403, "hole_barrier_eV": 0.467, "work_function_of_slab_underside_eV": 4.723, "vacuum_level_change_on_adding_sheet_eV": -0.001, "rigid_work_of_separation_J_per_m2": 0.374, "spacing_between_outer_planes_A": 3.352}, "largest_force_eV_per_A": 0.003, "structure_from_learned_potential": {"cell_A": [[0.0, 13.884, 0.0], [-15.073, -4.628, 0.0], [0.0, 0.0, 31.233]], "symbols": ["Ge", "Ge", "Se", "Se", "Ge", "Ge", "Se", "Se", "Ge", "Ge", "Se", "Se", "Ge", "Ge", "Se", "Se", "Ge", "Ge", "Se", "Se", "Ge", "Ge", "Se", "Se", "Ge", "Ge", "Se", "Se", "Ge", "Ge", "Se", "Se", "Ge", "Ge", "Se", "Se", "Ge", "Ge", "Se", "Se", "Ge", "Ge", "Se", "Se", "Ge", "Ge", "Se", "Se", "Te", "Te", "Te", "Te", "Te", "Te", "Te", "Te", "Te", "Te", "Te", "Te", "Te", "Te", "Te", "Te", "Pt", "Pt", "Pt", "Pt", "Pt", "Pt", "Pt", "Pt", "Pt", "Pt", "Pt", "Pt", "Pt", "Pt", "Pt", "Pt", "Pt", "Pt", "Pt", "Pt", "Pt", "Pt", "Pt", "Pt", "Pt", "Pt", "Pt", "Pt", "Pt", "Pt", "Pt", "Pt", "Te", "Te", "Te", "Te", "Te", "Te", "Te", "Te", "Te", "Te", "Te", "Te", "Te", "Te", "Te", "Te", "Te", "Te", "Te", "Te", "Te", "Te", "Te", "Te", "Te", "Te", "Te", "Te", "Te", "Te", "Te", "Te", "Pt", "Pt", "Pt", "Pt", "Pt", "Pt", "Pt", "Pt", "Pt", "Pt", "Pt", "Pt", "Pt", "Pt", "Pt", "Pt", "Pt", "Pt", "Pt", "Pt", "Pt", "Pt", "Pt", "Pt", "Pt", "Pt", "Pt", "Pt", "Pt", "Pt", "Pt", "Pt", "Te", "Te", "Te", "Te", "Te", "Te", "Te", "Te", "Te", "Te", "Te", "Te", "Te", "Te", "Te", "Te"], "positions_A": [[-13.926, 9.314, 21.475], [-12.086, 11.652, 24.075], [-13.968, 9.919, 23.933], [-12.069, 12.247, 21.604], [-13.973, 13.954, 21.47], [-12.105, 16.244, 24.175], [-13.978, 14.502, 23.965], [-12.051, 16.76, 21.688], [-13.92, 18.505, 21.413], [-12.085, 20.844, 24.166], [-13.97, 19.141, 23.872], [-12.048, 21.444, 21.704], [-10.142, 9.24, 21.511], [-8.302, 11.598, 24.149], [-10.2, 9.904, 23.948], [-8.346, 12.215, 21.694], [-10.191, 14.001, 21.604], [-8.295, 16.252, 24.153], [-10.199, 14.53, 24.095], [-8.333, 16.788, 21.671], [-10.197, 18.533, 21.547], [-8.303, 20.812, 24.233], [-10.204, 19.102, 24.033], [-8.311, 21.345, 21.761], [-6.457, 9.22, 21.472], [-4.538, 11.568, 24.107], [-6.426, 9.851, 23.924], [-4.565, 12.144, 21.648], [-6.431, 13.895, 21.502], [-4.531, 16.238, 24.068], [-6.415, 14.512, 23.953], [-4.578, 16.808, 21.591], [-6.457, 18.548, 21.533], [-4.519, 20.843, 24.085], [-6.404, 19.103, 24.012], [-4.558, 21.388, 21.608], [-2.67, 9.244, 21.396], [-0.778, 11.612, 24.019], [-2.644, 9.866, 23.851], [-0.755, 12.214, 21.553], [-2.689, 13.9, 21.41], [-0.798, 16.257, 24.043], [-2.657, 14.505, 23.873], [-0.764, 16.805, 21.562], [-2.678, 18.513, 21.391], [-0.78, 20.861, 24.065], [-2.646, 19.121, 23.856], [-0.745, 21.43, 21.583], [-0.938, 10.242, 18.185], [-4.699, 9.117, 18.173], [-1.895, 6.503, 18.177], [-8.468, 7.96, 18.157], [-5.646, 5.344, 18.186], [-2.817, 2.75, 18.176], [0.004, 0.129, 18.174], [-12.246, 6.771, 18.159], [-9.429, 4.177, 18.18], [-6.584, 1.59, 18.189], [-3.737, -1.003, 18.16], [-13.207, 3.026, 18.168], [-10.357, 0.402, 18.193], [-7.498, -2.178, 18.169], [-14.126, -0.742, 18.174], [-11.298, -3.362, 18.193], [-14.45, 7.226, 16.873], [-3.129, 10.712, 16.866], [-0.324, 8.1, 16.86], [-6.895, 9.553, 16.854], [-4.086, 6.954, 16.871], [-1.25, 4.352, 16.873], [-13.493, -2.906, 16.878], [-10.678, 8.383, 16.864], [-7.851, 5.782, 16.882], [-5.016, 3.191, 16.878], [-2.186, 0.601, 16.855], [-11.622, 4.615, 16.864], [-8.79, 2.012, 16.89], [-5.95, -0.557, 16.871], [-12.556, 0.86, 16.883], [-9.72, -1.755, 16.894], [-2.523, 8.559, 15.351], [-6.288, 7.39, 15.354], [-3.451, 4.805, 15.363], [-10.048, 6.229, 15.356], [-7.228, 3.626, 15.374], [-4.385, 1.053, 15.349], [-1.567, 12.326, 15.352], [-13.821, 5.081, 15.353], [-10.986, 2.462, 15.362], [-8.16, -0.132, 15.372], [-5.327, 11.172, 15.351], [-14.747, 1.325, 15.354], [-11.921, -1.291, 15.376], [-9.102, 9.995, 15.354], [-0.61, 2.206, 15.354], [-12.878, 8.834, 15.355], [-0.947, 10.166, 14.048], [-4.723, 9.005, 14.046], [-1.877, 6.405, 14.051], [-8.486, 7.838, 14.041], [-5.658, 5.232, 14.058], [-2.812, 2.656, 14.046], [0.004, 0.046, 14.043], [-12.247, 6.683, 14.044], [-9.42, 4.073, 14.051], [-6.596, 1.478, 14.056], [-3.765, -1.106, 14.038], [-13.18, 2.929, 14.045], [-10.354, 0.312, 14.056], [-7.535, -2.279, 14.048], [-14.108, -0.826, 14.046], [-11.304, -3.44, 14.052], [-14.445, 7.135, 11.142], [-3.14, 10.606, 11.142], [-0.314, 8.002, 11.142], [-6.909, 9.449, 11.142], [-4.082, 6.845, 11.142], [-1.256, 4.242, 11.142], [-13.503, -2.989, 11.142], [-10.677, 8.292, 11.142], [-7.851, 5.688, 11.142], [-5.024, 3.085, 11.142], [-2.198, 0.482, 11.142], [-11.619, 4.532, 11.142], [-8.793, 1.928, 11.142], [-5.966, -0.675, 11.142], [-12.561, 0.771, 11.142], [-9.735, -1.832, 11.142], [-12.875, 8.774, 9.827], [-1.57, 12.245, 9.827], [-13.817, 5.014, 9.827], [-5.338, 11.088, 9.827], [-2.512, 8.484, 9.827], [-14.759, 1.253, 9.827], [-11.933, -1.35, 9.827], [-9.107, 9.931, 9.827], [-6.28, 7.328, 9.827], [-3.454, 4.724, 9.827], [-0.628, 2.121, 9.827], [-10.049, 6.17, 9.827], [-7.223, 3.567, 9.827], [-4.396, 0.964, 9.827], [-10.991, 2.41, 9.827], [-8.165, -0.193, 9.827], [-0.942, 10.124, 8.304], [-4.71, 8.966, 8.304], [-1.884, 6.363, 8.304], [-8.479, 7.81, 8.304], [-5.652, 5.206, 8.304], [-2.826, 2.603, 8.304], [0.0, 0.0, 8.304], [-12.247, 6.653, 8.304], [-9.421, 4.049, 8.304], [-6.594, 1.446, 8.304], [-3.768, -1.157, 8.304], [-13.189, 2.892, 8.304], [-10.363, 0.289, 8.304], [-7.537, -2.314, 8.304], [-14.131, -0.868, 8.304], [-11.305, -3.471, 8.304], [-14.445, 7.135, 7.0], [-3.14, 10.606, 7.0], [-0.314, 8.002, 7.0], [-6.909, 9.449, 7.0], [-4.082, 6.845, 7.0], [-1.256, 4.242, 7.0], [-13.503, -2.989, 7.0], [-10.677, 8.292, 7.0], [-7.851, 5.688, 7.0], [-5.024, 3.085, 7.0], [-2.198, 0.482, 7.0], [-11.619, 4.532, 7.0], [-8.793, 1.928, 7.0], [-5.966, -0.675, 7.0], [-12.561, 0.771, 7.0], [-9.735, -1.832, 7.0]]}, "structure_after_dft": {"cell_A": [[0.0, 13.884, 0.0], [-15.073, -4.628, 0.0], [0.0, 0.0, 31.233]], "symbols": ["Ge", "Ge", "Se", "Se", "Ge", "Ge", "Se", "Se", "Ge", "Ge", "Se", "Se", "Ge", "Ge", "Se", "Se", "Ge", "Ge", "Se", "Se", "Ge", "Ge", "Se", "Se", "Ge", "Ge", "Se", "Se", "Ge", "Ge", "Se", "Se", "Ge", "Ge", "Se", "Se", "Ge", "Ge", "Se", "Se", "Ge", "Ge", "Se", "Se", "Ge", "Ge", "Se", "Se", "Te", "Te", "Te", "Te", "Te", "Te", "Te", "Te", "Te", "Te", "Te", "Te", "Te", "Te", "Te", "Te", "Pt", "Pt", "Pt", "Pt", "Pt", "Pt", "Pt", "Pt", "Pt", "Pt", "Pt", "Pt", "Pt", "Pt", "Pt", "Pt", "Pt", "Pt", "Pt", "Pt", "Pt", "Pt", "Pt", "Pt", "Pt", "Pt", "Pt", "Pt", "Pt", "Pt", "Pt", "Pt", "Te", "Te", "Te", "Te", "Te", "Te", "Te", "Te", "Te", "Te", "Te", "Te", "Te", "Te", "Te", "Te", "Te", "Te", "Te", "Te", "Te", "Te", "Te", "Te", "Te", "Te", "Te", "Te", "Te", "Te", "Te", "Te", "Pt", "Pt", "Pt", "Pt", "Pt", "Pt", "Pt", "Pt", "Pt", "Pt", "Pt", "Pt", "Pt", "Pt", "Pt", "Pt", "Pt", "Pt", "Pt", "Pt", "Pt", "Pt", "Pt", "Pt", "Pt", "Pt", "Pt", "Pt", "Pt", "Pt", "Pt", "Pt", "Te", "Te", "Te", "Te", "Te", "Te", "Te", "Te", "Te", "Te", "Te", "Te", "Te", "Te", "Te", "Te"], "positions_A": [[-13.904, 9.315, 21.386], [-12.088, 11.656, 23.965], [-13.969, 9.924, 23.85], [-12.061, 12.245, 21.488], [-13.974, 13.947, 21.365], [-12.118, 16.231, 24.076], [-13.987, 14.491, 23.876], [-12.044, 16.759, 21.587], [-13.919, 18.495, 21.302], [-12.088, 20.835, 24.094], [-13.97, 19.143, 23.772], [-12.038, 21.452, 21.636], [-10.137, 9.254, 21.442], [-8.296, 11.592, 24.092], [-10.21, 9.913, 23.891], [-8.344, 12.201, 21.643], [-10.174, 13.991, 21.548], [-8.304, 16.234, 24.075], [-10.212, 14.521, 24.048], [-8.337, 16.781, 21.596], [-10.198, 18.534, 21.477], [-8.308, 20.811, 24.163], [-10.208, 19.1, 23.977], [-8.308, 21.36, 21.699], [-6.466, 9.236, 21.404], [-4.53, 11.582, 24.006], [-6.417, 9.856, 23.866], [-4.564, 12.145, 21.548], [-6.443, 13.891, 21.431], [-4.528, 16.224, 23.992], [-6.418, 14.505, 23.893], [-4.599, 16.789, 21.52], [-6.473, 18.539, 21.476], [-4.514, 20.837, 23.995], [-6.404, 19.108, 23.962], [-4.568, 21.398, 21.528], [-2.678, 9.251, 21.311], [-0.767, 11.619, 23.911], [-2.636, 9.881, 23.771], [-0.749, 12.221, 21.446], [-2.689, 13.905, 21.314], [-0.796, 16.258, 23.924], [-2.653, 14.498, 23.787], [-0.764, 16.791, 21.438], [-2.696, 18.482, 21.265], [-0.788, 20.846, 23.975], [-2.648, 19.117, 23.739], [-0.754, 21.437, 21.5], [-0.932, 10.248, 18.136], [-4.689, 9.127, 18.115], [-1.885, 6.508, 18.121], [-8.467, 7.964, 18.106], [-5.621, 5.354, 18.13], [-2.812, 2.752, 18.12], [-0.003, 0.142, 18.114], [-12.25, 6.767, 18.115], [-9.413, 4.186, 18.122], [-6.578, 1.601, 18.143], [-3.736, -1.0, 18.092], [-13.212, 3.032, 18.112], [-10.356, 0.418, 18.128], [-7.5, -2.184, 18.123], [-14.126, -0.738, 18.107], [-11.306, -3.358, 18.15], [-14.448, 7.234, 16.84], [-3.117, 10.719, 16.823], [-0.324, 8.108, 16.816], [-6.888, 9.555, 16.818], [-4.073, 6.965, 16.825], [-1.25, 4.357, 16.829], [-13.489, -2.895, 16.837], [-10.681, 8.386, 16.84], [-7.832, 5.793, 16.851], [-5.012, 3.195, 16.838], [-2.186, 0.609, 16.804], [-11.614, 4.619, 16.834], [-8.779, 2.024, 16.85], [-5.958, -0.553, 16.842], [-12.556, 0.875, 16.84], [-9.724, -1.749, 16.871], [-2.513, 8.573, 15.302], [-6.279, 7.401, 15.314], [-3.449, 4.812, 15.318], [-10.039, 6.236, 15.33], [-7.221, 3.642, 15.334], [-4.395, 1.054, 15.31], [-1.561, 12.337, 15.307], [-13.81, 5.094, 15.32], [-10.979, 2.475, 15.323], [-8.166, -0.129, 15.339], [-5.328, 11.181, 15.318], [-14.747, 1.333, 15.311], [-11.917, -1.277, 15.337], [-9.105, 10.001, 15.33], [-0.608, 2.215, 15.308], [-12.873, 8.843, 15.321], [-0.932, 10.18, 14.019], [-4.719, 9.02, 14.02], [-1.874, 6.415, 14.019], [-8.481, 7.849, 14.024], [-5.654, 5.244, 14.024], [-2.816, 2.66, 14.021], [0.014, 0.059, 14.013], [-12.232, 6.695, 14.022], [-9.415, 4.086, 14.027], [-6.604, 1.486, 14.033], [-3.762, -1.099, 14.012], [-13.173, 2.942, 14.023], [-10.352, 0.324, 14.024], [-7.537, -2.274, 14.027], [-14.103, -0.814, 14.018], [-11.299, -3.428, 14.03], [-14.445, 7.135, 11.224], [-3.14, 10.606, 11.224], [-0.314, 8.002, 11.224], [-6.909, 9.449, 11.224], [-4.082, 6.845, 11.224], [-1.256, 4.242, 11.224], [-13.503, -2.989, 11.224], [-10.677, 8.292, 11.224], [-7.851, 5.688, 11.224], [-5.024, 3.085, 11.224], [-2.198, 0.482, 11.224], [-11.619, 4.532, 11.224], [-8.793, 1.928, 11.224], [-5.966, -0.675, 11.224], [-12.561, 0.771, 11.224], [-9.735, -1.832, 11.224], [-12.875, 8.774, 9.924], [-1.57, 12.245, 9.924], [-13.817, 5.014, 9.924], [-5.338, 11.088, 9.924], [-2.512, 8.484, 9.924], [-14.759, 1.253, 9.924], [-11.933, -1.35, 9.924], [-9.107, 9.931, 9.924], [-6.28, 7.328, 9.924], [-3.454, 4.724, 9.924], [-0.628, 2.121, 9.924], [-10.049, 6.17, 9.924], [-7.223, 3.567, 9.924], [-4.396, 0.964, 9.924], [-10.991, 2.41, 9.924], [-8.165, -0.193, 9.924], [-0.942, 10.124, 8.412], [-4.71, 8.966, 8.412], [-1.884, 6.363, 8.412], [-8.479, 7.81, 8.412], [-5.652, 5.206, 8.412], [-2.826, 2.603, 8.412], [0.0, 0.0, 8.412], [-12.247, 6.653, 8.412], [-9.421, 4.049, 8.412], [-6.594, 1.446, 8.412], [-3.768, -1.157, 8.412], [-13.189, 2.892, 8.412], [-10.363, 0.289, 8.412], [-7.537, -2.314, 8.412], [-14.131, -0.868, 8.412], [-11.305, -3.471, 8.412], [-14.445, 7.135, 7.118], [-3.14, 10.606, 7.118], [-0.314, 8.002, 7.118], [-6.909, 9.449, 7.118], [-4.082, 6.845, 7.118], [-1.256, 4.242, 7.118], [-13.503, -2.989, 7.118], [-10.677, 8.292, 7.118], [-7.851, 5.688, 7.118], [-5.024, 3.085, 7.118], [-2.198, 0.482, 7.118], [-11.619, 4.532, 7.118], [-8.793, 1.928, 7.118], [-5.966, -0.675, 7.118], [-12.561, 0.771, 7.118], [-9.735, -1.832, 7.118]]}}], "run_times": ["starting structure from the learned potential PET-MAD, 2 runs (168 to 176 atoms): 47 to 51 s each on 16 vCPUs (Intel Xeon).", "r²SCAN+rVV10 relaxation in our DFT code, 2 runs (168 to 176 atoms): 2,676 to 3,555 s each on 60 vCPUs (AMD EPYC).", "r²SCAN+rVV10 single point in our DFT code, 2 runs (168 to 176 atoms): 357 to 556 s each on 60 vCPUs (AMD EPYC, Intel Xeon).", "r²SCAN+rVV10 single points on the whole and its two parts in our DFT code, 2 runs (168 to 176 atoms): 538 to 876 s each on 60 vCPUs (AMD EPYC, Intel Xeon)."]}